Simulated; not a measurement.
{"formula": "In2HfI6", "space_group": "R-3", "property": "one free layer's structure and bands, and the energy to peel it off the crystal", "method": {"name": "r²SCAN+rVV10, with HSE06 for the gap that is marked so", "program": "dft", "known_error": "In our tests its exfoliation energies lay within the wide scatter of measurements for three crystals and 35% under the one measurement for a fourth, the gaps of 11 monolayers were on average a fifth narrower than tunnelling spectra give on a substrate (which itself narrows them), and the ionisation energies of three dichalcogenides were within 0.15 eV of the usual values on a substrate, so that with the narrow gaps their affinities came out 0.4 to 0.6 eV too large, while wide-gap BN's ionisation energy was 1.5 eV too small. Those tests were all without HSE06."}, "notes": ["The layer's other figures leave out spin–orbit coupling.", "The shortest contact between the crystal's layers is I–I.", "The layer was relaxed with about 14 Å of vacuum between its images, keeping its symmetry, and wasn't tested for distortions or unstable vibrations. Its cell is converged to about 0.3% by its stress, with any steps made between relaxations in fixed cells.", "The space group and the ground state are the bulk crystal's, as are the sizes of the errors in the later notes, though their warnings about the method hold for the layer too.", "The remaining notes are on the crystal's structure and ground state.", "The gap of a halide in r²SCAN+rVV10 is typically 25 to 35% too narrow, by our tests.", "With spin–orbit coupling a gap in r²SCAN+rVV10 is usually too narrow, so it needn't be nearer the real one than the gap without."], "caution": "Some of these results are doubtful; see the notes after them.", "values": {"exfoliation_energy_meV_per_Å2": 12.7, "exfoliation_energy_meV_per_atom": 79, "layer_band_gap_eV": 2.05, "layer_gap_is_direct": null, "layer_least_direct_gap_eV": 2.09, "layer_least_direct_gap_at": "M", "layer_band_gap_hse06_eV": 2.53, "layer_band_gap_with_spin_orbit_eV": 1.94, "layer_ionisation_energy_eV": 5.79, "layer_electron_affinity_eV": 3.75, "layer_magnetic_order": "none", "layer_thickness_between_outermost_nuclei_Å": 3.3, "layer_strain_when_freed_percent": -0.3, "layer_spacing_in_the_crystal_Å": 6.43, "shortest_contact_between_layers_Å": 4.03}, "structure": {"free_layer": {"layer_group_in_its_standard_setting": "p-3", "cell": {"a": 7.995, "b": 7.995, "gamma": 120.0}, "columns": ["element", "x", "y", "height_Å"], "atoms": [["In", 0.3333, 0.6667, -0.608], ["In", 0.6667, 0.3333, 0.608], ["Hf", 0.0, 0.0, 0.0], ["I", 0.3224, 0.2406, -1.649], ["I", 0.7594, 0.0818, -1.649], ["I", 0.9182, 0.6776, -1.649], ["I", 0.0818, 0.3224, 1.649], ["I", 0.2406, 0.9182, 1.649], ["I", 0.6776, 0.7594, 1.649]], "relaxed_in": "r²SCAN+rVV10"}, "bulk_crystal": {"cell": {"a": 8.019, "c": 19.287}, "sites": [["In", "6c", 0, 0, 0.2969], ["Hf", "3a", 0, 0, 0], ["I", "18f", 0.0751, 0.3202, 0.0847]], "relaxed_in": "r²SCAN+rVV10", "starting_structure": "a calculated one, made by putting other elements into a structure from the Materials Project or the Crystallography Open Database and relaxing it with the learned potential PET-OMat"}}, "ground_state": {"method": "r²SCAN+rVV10", "program": "dft", "energy_above_hull_meV_per_atom": 12, "magnetic_order": "none"}, "notes_on_the_results": {"notes": ["The layer's gap comes out indirect, with its valence top at M and its conduction bottom at Γ, but by under 0.1 eV, too little for the method to settle.", "In HSE06, by the DFT code, at the same positions and without spin–orbit coupling, the layer's gap is 2.53 eV, direct or nearly so. The crystal's gap in HSE06 is 2.47 eV.", "In the DFT code's r²SCAN+rVV10, the layer's gap is 1.94 eV with spin–orbit coupling and 2.05 eV without.", "The remaining notes are on the crystal's structure and ground state.", "The crystal's relaxation moved far from the starting structure.", "The crystal lies 12 meV per atom above another structure of this formula, one from OQMD in space group P2_1/c."]}, "run_times": {"this_property": ["r²SCAN+rVV10 single point, 10 runs (9 atoms): from 14 s to 30 s (both of those: 45 k-points) on 4 vCPUs (Intel Xeon), summing to 3.7 min.", "r²SCAN+rVV10 relaxation in a fixed cell, 3 runs (9 atoms, 9 k-points, cell with vacuum): from 34 s (4 steps) to 61 s (7 steps) on 4 vCPUs (Intel Xeon), summing to 2.2 min.", "r²SCAN+rVV10 single point with band energies, 4 runs (9 atoms, 9 k-points, cell with vacuum): from 16 s to 21 s (both of those: bands at 44 k-points) on 16 vCPUs, summing to 75 s.", "HSE06 single point with band energies (9 atoms, 9 k-points, bands at 3 k-points, cell with vacuum): 58 s on 32 vCPUs (AMD EPYC).", "HSE06 single point with band energies (9 atoms, 3×3×3 k-mesh, bands at 5 k-points): 57 s on 16 vCPUs (Intel Xeon).", "r²SCAN+rVV10+SOC single point with band energies, 2 runs (9 atoms, 9 k-points, cell with vacuum): 21 s (bands at 8 k-points) and 26 s (with a search for the band edges over many further k-points) on 16 vCPUs (Intel Xeon).", "Together these used 1.7 vCPU-hours."]}}